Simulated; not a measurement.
{"formula": "SiB6", "space_group": "Pm-3m", "property": "the elastic constants, and the bulk, shear and Young's moduli", "method": {"name": "small strains, starting from the crystal as relaxed in revTPSS", "program": "VASP 6.6.1", "run_in": "revTPSS", "as_run": ["VASP strained the relaxed crystal, in revTPSS."], "by_quantity": ["elastic constant C₁₁, elastic constant C₁₂, elastic constant C₁₃, elastic constant C₃₃, elastic constant C₄₄, elastic constant C₆₆: revTPSS; from a calculation that gave no moduli"], "in_general": "The cell is strained slightly along each independent direction, its atoms are relaxed, and the elastic constants are read from the stresses, in the ground state's own method and magnetic order. The moduli are Hill's means for a dense polycrystal at 0 K. They say how a perfect crystal gives at first, and nothing of when it yields or breaks. Our DFT code, VASP or ABINIT gives the forces and stresses, and our own scripts fit the constants to them. Outside our DFT code they also relax the atoms, and they correct VASP's stress for its cutoff."}, "notes": ["VASP strained the relaxed crystal, in revTPSS."], "caution": "Some of these results are doubtful; see the notes after them.", "values": {"bulk_modulus_in_GPa": null, "shear_modulus_in_GPa": null, "Young's_modulus_in_GPa": null}, "structure": {"cell": {"a": 4.116}, "sites": [["Si", "1a", 0, 0, 0], ["B", "6f", 0.1995, 0.5, 0.5]], "relaxed_in": "revTPSS", "starting_structure": "a calculated one from the Materials Project"}, "notes_on_the_results": {"notes": ["Elastic constants in GPa (atoms relaxed under strains of about 2%): C₁₁ = 413, C₁₂ = 23.9, C₄₄ = −11.6.", "The crystal is mechanically unstable, and has no moduli: the strain ε₆ lowers its energy."], "on_the_method": {"caveats": ["The crystal is mechanically unstable, and has no moduli: the strain ε₆ lowers its energy.", "This cubic structure comes from an early report, and calculations find it mechanically unstable. Real SiB₆ is a far larger, disordered orthorhombic crystal."]}}, "run_times": {"this_calculation": ["The learned potential PET-OMat, finite-difference Hessian to precondition DFT's relaxation, 2 runs (7 atoms): 10 s each on 4 vCPUs (AMD EPYC).", "VASP, revTPSS relaxation in a fixed cell for the elastic constants, 2 runs (7 atoms, 17×17×17 k-mesh, 3 steps): 2.9 to 4.4 min each on 16 vCPUs.", "Together these used 2.0 vCPU-hours."]}}